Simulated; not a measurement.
{"formula": "Y2MgSn9", "space_group": "P4/mmm", "property": "electric field gradients and quadrupole couplings", "method": {"name": "r²SCAN", "program": "dft", "known_error": "In our tests on 74 crystals, 83 quadrupole couplings of various elements lay typically 10% from the measured ones, and within 25% four times in five, though small ones can be far off."}, "notes": ["The gradients are for atoms at rest. Vzz is the tensor's principal value of largest size. A coupling is the size of eQVzz/h, for the isotope's tabulated quadrupole moment Q (Stone, IAEA, INDC(NDS)-0833, 2021). A site's number counts its element's sites in the structure's order.", "Spin–orbit coupling is left out, which can move the gradients at and beside Sn. In our tests it moved some heavy elements' by next to nothing, and Bi's in Bi₂Se₃ by over half.", "The remaining notes are on the crystal's structure and ground state.", "r²SCAN puts grey tin, the reference for Sn, about 0.1 eV per atom too far below white tin, the metal (against the real difference in Mehl et al., arXiv:2010.07168). So a metal's formation energy can be about 0.1 eV too high for each Sn atom, as our fit to measured intermetallics also finds, with a wide scatter. That changes its energy above the hull only where elemental Sn is a competing phase."], "caution": "Some of these results are doubtful; see the notes after them.", "values": {"sites": {"Y": {"Vzz_1e21_V_per_m2": 0.33, "asymmetry": 0.0}, "Mg": {"Vzz_1e21_V_per_m2": 0.15, "asymmetry": 0.0, "Vzz_axis": "along c", "isotope": "25Mg", "quadrupole_coupling_size_MHz": 0.723, "highest_NQR_line_MHz": 0.217}, "Sn1": {"Vzz_1e21_V_per_m2": 6.41, "asymmetry": 0.0}, "Sn2": {"Vzz_1e21_V_per_m2": 16.6, "asymmetry": 0.01}, "Sn3": {"Vzz_1e21_V_per_m2": 19.7, "asymmetry": 0.0}, "Sn4": {"Vzz_1e21_V_per_m2": 8.96, "asymmetry": 0.19}}}, "structure": {"cell": {"a": 4.625, "c": 14.463}, "sites": [["Y", "2g", 0, 0, 0.3405], ["Mg", "1a", 0, 0, 0], ["Sn", "1c", 0.5, 0.5, 0], ["Sn", "2e", 0, 0.5, 0.5], ["Sn", "2h", 0.5, 0.5, 0.3304], ["Sn", "4i", 0, 0.5, 0.1637]], "relaxed_in": "r²SCAN", "starting_structure": "a calculated one from the Alexandria database"}, "ground_state": {"method": "r²SCAN", "program": "dft", "energy_above_hull_meV_per_atom": 116, "magnetic_order": "none"}, "notes_on_the_results": {"notes": ["At Y, Sn1, Sn2, Sn3 and Sn4, a coarser mesh of k-points may change the gradient by up to a quarter, or by 0.04 × 10²¹ V/m² where it is small."]}, "run_times": {"this_property": ["r²SCAN single point with electric field gradients (12 atoms, 588 k-points): 11 s on 16 vCPUs (AMD EPYC).", "r²SCAN single point with electric field gradients (12 atoms, 288 k-points): 22 s on 4 vCPUs (AMD EPYC).", "Together these used 4.4 vCPU-minutes."]}}